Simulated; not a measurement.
{"formula": "Cs3OCl", "space_group": "Pnma", "property": "orbital make-up of the electronic states", "method": {"name": "r²SCAN+rVV10, with Löwdin's projections of the states", "program": "our DFT code", "known_error": "In our tests on 61 crystals, our DFT code and VASP agreed within 0.05 eV on a centre and 1 point on a share nine times in ten, but another choice of orbitals often changes a share by 10 to 60% of itself, and typically moves a centre by 0.1 eV, or by 0.3 for an early metal's d and 0.7 for a metal's p."}, "notes": ["Our DFT code projects the states on free atoms' orbitals, made orthogonal by Löwdin's method, and our own script averages over energy, so counts and shares are approximate.", "A shell's centre is the mean energy of the middle 80% of its filled states, over all its element's atoms, and its marks are the means around their 10% and 90% points. Its count includes its share of the bonds, so a formally empty shell has one too.", "What a shell has below the lowest energy that is counted, as in the 2s bands of N, O and F, is left out, so its count can be short.", "Energies are from the valence-band top, and states are counted down to −12 eV, or −17 for Cs 5p. A shell may have gaps between its marks, so its centre is a mean and needn't be a level. Weight in a distant band can pull a mark far out, and the centre too.", "The shares of the highest filled and the lowest empty state are means over any states that are degenerate with them. Those within 0.3 eV can differ, since a flatter band nearby can outweigh that state.", "The empty d shell of Cs isn't projected on, so the other atoms' shares take in part of that weight.", "These states are calculated without spin–orbit coupling, which would split Cs 5p.", "The remaining notes are on the crystal's structure and ground state.", "The gap in r²SCAN+rVV10 is typically 20 to 30% too narrow, by our tests."], "caution": "Some of these results are doubtful; see the notes after them.", "values": {"filled_shells": {"Cs 5p": {"electrons_per_atom": 5.9, "centre_eV": -8.65, "lower_mark_eV": -9.4, "upper_mark_eV": -8.0}, "O 2p": {"electrons_per_atom": 5.4, "centre_eV": -0.23, "lower_mark_eV": -0.8, "upper_mark_eV": 0.0}, "Cl 3p": {"electrons_per_atom": 5.8, "centre_eV": -3.58, "lower_mark_eV": -3.8, "upper_mark_eV": -3.4}}, "shares_within_0.3_eV_of_the_valence_band_top_percent": {"O 2p": 88, "the rest": 12}, "shares_within_0.3_eV_of_the_conduction_band_bottom_percent": {"O 2p": 1, "Cl 3p": 1, "the rest": 98}, "shares_of_the_highest_filled_state_percent": {"O 2p": 89, "the rest": 11}, "shares_of_the_lowest_empty_state_percent": {"the rest": 100}}, "structure": {"cell": {"a": 9.389, "b": 4.379, "c": 16.178}, "sites": [["Cs", "4c", 0.0301, 0.25, 0.1006], ["Cs", "4c", 0.1714, 0.25, 0.5007], ["Cs", "4c", 0.2875, 0.25, 0.7894], ["O", "4c", 0.1639, 0.25, 0.9377], ["Cl", "4c", 0.4237, 0.25, 0.1708]], "relaxed_in": "r²SCAN+rVV10", "starting_structure": "a measured one from the Crystallography Open Database"}, "ground_state": {"method": "r²SCAN+rVV10", "program": "our DFT code", "energy_above_hull_meV_per_atom": 0, "magnetic_order": "none"}, "notes_on_the_results": {"notes": ["The highest energy at which Cs 5p holds most of the states is −7.87 eV, and the next band begins 3.95 eV above that.", "The rest of the states lies in shells that aren't named, such as most elements' outer s, or in no orbital, as between the atoms. At the conduction-band bottom it is so large that the named shells are a poor description. Most metals' empty p shells aren't projected on, so their neighbours' counts and shares take in part of that weight.", "The remaining notes are on the crystal's structure and ground state.", "Learned potentials relaxed some other structures of this formula and put them higher, and DFT didn't calculate them, so one may still be lower."]}, "run_times": {"this_property": ["Our DFT code, r²SCAN+rVV10 single point with density of states (20 atoms, 54 k-points, 312-point k-mesh for the density of states): 63 s on 16 vCPUs (AMD EPYC)."]}}